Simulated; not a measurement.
{"formula": "La2Ni3PtSi4", "space_group": "P-4m2", "property": "Bader charges", "method": {"name": "r²SCAN, with Bader's analysis of the density", "program": "our DFT code", "known_error": "In our tests on over 100 crystals, our DFT code's and VASP's mean charges of an element differed by 0.01 e in the median, and by about 0.3 e at most, in perchlorates, where our DFT code's match a calculation with all the electrons."}, "notes": ["Sites are numbered by element in the order of the structure's list, and are given only where an element's atoms differ by 0.05 e or more.", "A Bader charge is not an oxidation state: in a salt it's usually smaller, and in an alloy it also counts how the atoms share the space.", "Our own script averages the atoms' charges, and gives any maximum of the density on a bond between two like atoms of a non-metal or metalloid to those atoms.", "Electrons between the atoms, as in an electride, count as an atom's unless the density has a maximum there.", "The values leave out spin–orbit coupling."], "values": {"mean_charges_e": {"La": 1.53, "Ni": -0.59, "Pt": -1.57, "Si": 0.07}, "charges_of_unlike_sites_e": {"Ni1": -0.24, "Ni2": -0.76, "Si1": -0.03, "Si2": -0.03, "Si3": 0.17}, "mean_basin_volumes_Å3": {"La": 19.6, "Ni": 14.5, "Pt": 22.4, "Si": 15.1}}, "structure": {"cell": {"a": 4.097, "c": 9.858}, "sites": [["La", "2g", 0, 0.5, 0.2589], ["Ni", "1a", 0, 0, 0], ["Ni", "2g", 0, 0.5, 0.6183], ["Pt", "1b", 0.5, 0.5, 0], ["Si", "1c", 0.5, 0.5, 0.5], ["Si", "1d", 0, 0, 0.5], ["Si", "2g", 0, 0.5, 0.8666]], "relaxed_in": "r²SCAN", "starting_structure": "a calculated one from the Alexandria database"}, "ground_state": {"method": "r²SCAN", "program": "our DFT code", "energy_above_hull_meV_per_atom": 14, "magnetic_order": "none"}, "run_times": {"this_property": ["Our DFT code, r²SCAN single point with Bader charges (10 atoms, 576 k-points): 56 s on 4 vCPUs (AMD EPYC)."]}}